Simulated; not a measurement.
{"material": "amorphous Si₄₇Al₃₀La₂₃ oxide", "family": "silicate, aluminate and oxynitride glasses", "design": {"Al": 30, "Mg": 0, "Sr": 0, "La": 23, "Y": 0, "Sc": 0, "Ta": 0, "Ti": 0, "nitrogen": 0}, "nominal_atomic_percent": {"Si": 17.18, "Al": 10.97, "La": 8.41, "O": 63.44}, "method": "A learned potential (a NEP fitted to r²SCAN) cooled 16 melts of about 402 atoms from 3670 K at 7 K/ps in LAMMPS. Anions were kept from pairing in the melts, and any percentage of N in the name is of the anions. The densities and neighbours are the potential's, at 300 K, over the 16 that stayed amorphous. The mean coordination counts the anions around a cation, which lie within 2.4 Å of Al, 3.2 Å of La and 2.1 Å of Si. The neighbours are counted in the same way. The rest are means over small cells, which the potential quenched faster. r²SCAN in the DFT code relaxed the atoms without spin, in a cell whose volume the potential had set, and HSE06 was run on the result. A gap lies between a cell's highest filled and lowest empty levels at Γ, so tail and defect states count. The formation energy is from the elements' crystals and O₂ and N₂ molecules, with no correction. The quench is many orders of magnitude faster than any real melt's, and the glass has no hydrogen or pores, so a deposited film may be denser or lighter. This composition may crystallise or unmix when it is really melted.", "check_against_measurements": {"summary": "This method's density was compared with 56 measurements on bulk silicate, aluminate and oxynitride glasses, of which 23 were new after the potential's last refit. It was 4% low on average and 11% low at worst, in the only glass with Ta, and a change between two glasses was off by 3.7% (root mean square). Only one glass had Ti, and every one with nitrogen also had Mg, Sr, Sc, Y or La. The number density is the same quantity over the known mean mass, so it has the same errors. No deposited film was compared, and nor was any gap, formation energy or coordination number.", "properties": {"density": {"bar": "met", "least_change_taken_as_resolved": "8%"}, "number density": {"bar": "met", "least_change_taken_as_resolved": "8%"}}}, "density_g_per_cm3": {"mean": 3.438, "standard_error": 0.013}, "atoms_per_nm3": {"mean": 69.894, "standard_error": 0.265}, "mean_coordination": {"mean": 4.76, "standard_error": 0.009}, "formation_energy_ev_per_atom": {"mean": -3.185, "standard_error": 0.006}, "r2scan_gap_ev": {"mean": 4.327, "standard_error": 0.169}, "hse06_gap_ev": {"mean": 5.646, "standard_error": 0.078}, "each_glass_density_g_per_cm3": [3.44, 3.416, 3.507, 3.453, 3.437, 3.429, 3.412, 3.429, 3.469, 3.459, 3.396, 3.445, 3.516, 3.377, 3.311, 3.517], "neighbours": {"Al": {"O": {"number": 4.112, "distance_angstrom": 1.781}}, "La": {"O": {"number": 7.155, "distance_angstrom": 2.59}}, "Si": {"O": {"number": 4.001, "distance_angstrom": 1.632}}}, "small_cells": {"asked": 6, "relaxed": 6, "with_hse06": 6, "whose_relaxation_ended_early": 0, "with_crystalline_order": 0}, "run_times": ["a learned potential's quench at 7 K/ps in LAMMPS, 4 melts to a run, 4 runs (402 atoms): 2,874 to 3,466 s each on 4 vCPUs (AMD EPYC).", "a learned potential's quench of 6 small cells in LAMMPS (82 atoms): 169 s on 4 vCPUs (AMD EPYC).", "r²SCAN relaxation, 6 runs (82 atoms): 34 to 55 s each on 16 vCPUs (Intel Xeon).", "r²SCAN single point, 6 runs (82 atoms): 8 to 14 s each on 16 vCPUs (Intel Xeon).", "HSE06 single point, 6 runs (82 atoms): 18 to 44 s each on 16 vCPUs (Intel Xeon)."]}